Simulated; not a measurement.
{"material": "amorphous SiO₂/largely crystalline HfO₂ with an oxide layer of 75% Ga and 25% Eu", "family": "dipole layers between amorphous silica and largely crystalline hafnia", "design": {"dopant": "Eu", "codopant": "Ga", "share": 75}, "added_cations_1e14_per_cm2": {"Eu": 1.81, "Ga": 5.44}, "method": "Learned potentials made this structure. NEP89 quenched the two films, and PET-MAD relaxed them, and then, with every mass set to 25 u, melted the middle of the stack at 5000 K, held it at 3200 K for 4.5 ps, cooled it to 1400 K in 9 ps and then to 100 K, and relaxed it. r²SCAN in VASP at 420 eV (PAW, Γ point, dipole correction) then relaxed it for up to 12 steps, towards 0.12 eV/Å. Atoms tagged 0 stayed where the potentials put them, and those tagged 2 moved as one body. A threshold shift is the vacuum step of a blank, which is the same stack with a layer of HfO₂, less this stack's. The learned potential is poor for open 4f shells, so it melted Y in place of Eu, and only the DFT relaxation tells the two apart. There Eu is trivalent, with its 4f electrons held in the core, so their levels are left out of the gap. Our DFT code has no PAW file of Eu, Gd or Yb with 4f in the core, so VASP calculated these cells. The undoped ones are our DFT code's.", "check_against_measurements": "This method missed its check: for six elements, differences between mean shifts were 0.32 V off, where 0.25 was allowed and predicting no change gives 0.44. That supports a large change's direction, and not its size. The other quantities are unchecked. No measured shift was compared for Eu. No measured shift was compared for Ga.", "limits": "There is no silicon channel, gate metal or fixed charge, and the layer was put at the interface by hand. The potentials have no explicit long-range electrostatics. PET-MAD's energies favour large dipoles more than r²SCAN's do, so it probably exaggerates differences between layers. The slab's free faces can set its gap. The melt's height is fixed by an assumed volume for each oxide, which the added thickness mostly repeats.", "note": "This is one small glass. Its step scatters from glass to glass by 0.6 to 1.2 V, depending on the layer, so only the mean of many is a prediction. A state's shares are of its weight inside VASP's PAW spheres, and another division would give other shares.", "zero_of_the_shifts": "The blank only adds HfO₂ to HfO₂, which should shift nothing, yet its vacuum step lies 0.26 ± 0.05 V from that of the stack with no layer, for an unknown cause. So the zero of these shifts is unsure by about that much, and those from the blank were mostly more negative than the measured ones. This layer's mean shift is negative from the blank and positive from the stack with no layer, so the calculation doesn't show which way it moves a threshold.", "threshold_shift_of_all_cells_V": {"mean": -0.096, "standard_error": 0.076, "cells": 128, "mean_from_the_stack_with_no_layer": 0.169}, "r2SCAN": {"vacuum_step_hafnia_less_silica_eV": -1.038, "slab_gap_eV": 3.867, "highest_filled_state_shares": {"O": 0.93, "Si": 0.0, "Hf": 0.07, "Ga": 0.0, "Eu": 0.0}, "lowest_empty_state_shares": {"O": 0.38, "Si": 0.02, "Hf": 0.12, "Ga": 0.36, "Eu": 0.12}, "threshold_shift_V": 0.087, "largest_force_left_eV_per_angstrom": 0.101, "dopants": {"Eu": {"effective_coordination_number": 4.65, "oxygen_bond_angstrom": 2.272, "share_of_its_oxygens_on_Si": 0.36, "share_of_its_oxygens_on_Hf": 0.45}, "Ga": {"effective_coordination_number": 4.2, "oxygen_bond_angstrom": 1.881, "share_of_its_oxygens_on_Si": 0.2, "share_of_its_oxygens_on_Hf": 0.65}}, "Si_O_Si_bridges": 44, "oxygens_on_one_Si": 8, "O_O_bonds": 0}, "structure_from_the_learned_potentials": {"cell_angstrom": [10.5, 10.5, 29.0], "elements": "O O O O Si O O Si O O O Si O O Si O O Si O O O O O O O O O O Si O Si O Si O O Si O Si O O O O Si O Si O O Si O O Si Si Si O O Si O O O O O Si Si O Si Si O Si Si Si O O O O O O O O O O Hf Hf Hf Hf Hf O Hf O O Hf Hf O O O O O O O O Hf O O O Hf Hf O Hf O O Hf Hf O Hf O O Hf O O O O O O Hf O O Hf Hf Hf O O Hf Hf Hf O Hf O O O O O O O O O O Ga Eu O Ga O Ga Eu Ga O Ga O O O O O Ga O O O", "tags": "01000010101100001000110010110110011101110110101010101000111111100011011021212121222121112212122222112212122111122221211112211211211122221111122111111111111111111111", "positions_angstrom": [[1.927, 1.31, 7.766], [5.536, 7.27, 14.095], [3.949, 4.829, 5.995], [0.362, 1.265, 5.645], [1.901, 1.433, 6.133], [4.692, 8.739, 5.511], [6.411, 6.484, 11.917], [2.369, 4.428, 6.125], [8.698, 8.715, 14.163], [0.579, 6.617, 7.569], [10.425, 6.784, 12.126], [7.521, 6.106, 10.831], [9.398, 4.539, 7.346], [5.057, 4.369, 8.196], [8.849, 8.543, 6.191], [2.846, 0.21, 5.619], [1.048, 9.606, 12.204], [0.757, 1.27, 8.883], [10.086, 7.746, 5.47], [2.122, 8.178, 5.99], [6.89, 1.123, 11.541], [8.598, 5.057, 11.429], [7.41, 8.107, 5.558], [7.438, 3.297, 8.571], [5.4, 3.582, 10.658], [5.612, 6.641, 6.805], [4.702, 7.824, 9.521], [2.192, 8.065, 10.326], [5.364, 5.053, 6.765], [0.583, 4.254, 11.903], [4.013, 4.289, 11.335], [6.166, 9.104, 7.629], [8.04, 3.655, 7.094], [2.853, 3.179, 11.091], [0.048, 5.374, 9.673], [8.783, 8.569, 9.345], [9.86, 1.13, 8.078], [1.237, 0.492, 13.029], [6.323, 9.117, 12.032], [0.635, 2.638, 9.743], [2.357, 2.89, 5.572], [7.848, 9.809, 9.821], [5.612, 7.748, 12.53], [6.804, 4.389, 6.284], [1.252, 2.971, 11.208], [1.598, 4.3, 7.581], [0.819, 1.735, 12.131], [5.981, 8.136, 6.321], [4.06, 7.772, 12.077], [1.528, 5.65, 5.37], [3.335, 1.307, 14.98], [9.491, 1.085, 6.491], [6.186, 4.065, 9.287], [8.904, 10.156, 6.039], [3.611, 9.394, 7.817], [0.962, 7.053, 6.052], [4.354, 4.328, 12.908], [10.26, 8.786, 9.895], [8.261, 7.372, 10.254], [1.375, 0.15, 9.876], [6.774, 5.518, 9.564], [6.635, 10.235, 10.832], [3.593, 7.315, 10.591], [8.875, 8.168, 7.765], [4.966, 9.235, 8.708], [0.256, 5.11, 8.084], [3.567, 5.682, 10.613], [10.19, 5.445, 11.271], [3.306, 9.262, 6.217], [1.105, 9.231, 10.602], [5.319, 10.331, 9.832], [8.444, 2.309, 6.271], [2.624, 6.614, 23.568], [2.994, 0.151, 19.806], [2.62, 1.365, 23.571], [6.355, 9.493, 16.298], [6.122, 9.055, 23.626], [9.695, 5.424, 19.923], [4.369, 1.405, 21.616], [6.15, 5.859, 19.779], [9.622, 5.243, 22.096], [4.372, 2.658, 23.2], [0.873, 7.907, 23.198], [6.081, 4.46, 17.936], [7.871, 7.908, 23.198], [2.811, 2.766, 15.412], [0.774, 0.967, 16.449], [9.29, 0.146, 19.94], [7.871, 1.407, 21.616], [0.872, 2.657, 23.199], [0.983, 6.506, 19.481], [2.622, 9.055, 23.63], [4.927, 1.27, 14.73], [0.873, 4.129, 21.81], [0.868, 1.406, 21.614], [2.622, 3.806, 23.628], [9.62, 6.612, 23.568], [7.869, 6.657, 21.613], [2.406, 7.852, 19.125], [6.402, 1.018, 16.202], [6.12, 6.614, 23.568], [9.622, 3.803, 23.621], [6.106, 0.218, 19.998], [2.624, 10.493, 22.101], [9.423, 9.637, 18.318], [6.122, 1.365, 23.571], [6.122, 5.244, 22.097], [3.35, 5.441, 15.364], [9.944, 7.82, 19.06], [8.109, 6.687, 19.473], [2.653, 4.034, 17.022], [7.871, 9.38, 21.81], [6.122, 10.494, 22.1], [9.622, 9.052, 23.622], [6.122, 3.805, 23.625], [7.744, 1.672, 19.604], [4.37, 6.655, 21.611], [6.277, 5.566, 16.036], [2.667, 0.339, 16.132], [0.849, 2.803, 17.195], [9.153, 2.833, 18.994], [4.372, 4.128, 21.811], [4.371, 7.906, 23.198], [7.572, 0.543, 17.933], [0.921, 7.574, 14.836], [7.872, 2.658, 23.199], [3.057, 9.504, 17.986], [9.802, 4.136, 17.763], [4.372, 9.378, 21.812], [2.625, 5.438, 20.047], [4.388, 1.535, 19.469], [4.18, 6.677, 19.467], [9.623, 10.493, 22.098], [0.876, 9.38, 21.812], [2.622, 5.243, 22.098], [7.871, 4.13, 21.809], [7.654, 8.344, 18.33], [0.952, 10.12, 17.923], [6.128, 2.93, 19.416], [9.01, 3.641, 16.056], [3.427, 2.862, 18.35], [9.622, 1.361, 23.571], [0.871, 6.654, 21.614], [4.769, 0.417, 17.76], [8.003, 5.354, 17.973], [9.953, 7.271, 13.846], [6.075, 2.32, 13.049], [2.74, 0.746, 13.563], [8.955, 10.438, 14.609], [3.237, 8.217, 16.513], [7.854, 4.67, 15.168], [7.132, 7.649, 15.587], [6.182, 9.594, 18.328], [7.577, 1.15, 14.542], [2.475, 7.058, 15.441], [6.63, 4.175, 13.933], [1.08, 5.324, 17.743], [9.485, 10.493, 16.418], [4.252, 5.328, 17.93], [4.822, 8.43, 18.76], [5.066, 5.304, 14.444], [8.695, 6.247, 14.766], [0.256, 0.552, 14.348], [6.133, 2.925, 16.724]]}, "structure_after_r2SCAN": {"cell_angstrom": [10.5, 10.5, 29.0], "elements": "O O O O Si O O Si O O O Si O O Si O O Si O O O O O O O O O O Si O Si O Si O O Si O Si O O O O Si O Si O O Si O O Si Si Si O O Si O O O O O Si Si O Si Si O Si Si Si O O O O O O O O O O Hf Hf Hf Hf Hf O Hf O O Hf Hf O O O O O O O O Hf O O O Hf Hf O Hf O O Hf Hf O Hf O O Hf O O O O O O Hf O O Hf Hf Hf O O Hf Hf Hf O Hf O O O O O O O O O O Ga Eu O Ga O Ga Eu Ga O Ga O O O O O Ga O O O", "tags": "01000010101100001000110010110110011101110110101010101000111111100011011021212121222121112212122222112212122111122221211112211211211122221111122111111111111111111111", "positions_angstrom": [[1.927, 1.31, 7.766], [5.807, 7.311, 14.1], [3.949, 4.829, 5.995], [0.362, 1.265, 5.645], [1.901, 1.433, 6.133], [4.692, 8.739, 5.511], [6.435, 6.494, 11.85], [2.369, 4.428, 6.125], [9.074, 8.756, 14.187], [0.579, 6.617, 7.569], [10.55, 6.794, 12.055], [7.569, 6.116, 10.792], [9.398, 4.539, 7.346], [5.057, 4.369, 8.196], [8.849, 8.543, 6.191], [2.846, 0.21, 5.619], [1.207, 9.614, 12.2], [0.757, 1.27, 8.883], [10.086, 7.746, 5.47], [2.122, 8.178, 5.99], [7.04, 1.152, 11.424], [8.646, 5.078, 11.409], [7.41, 8.107, 5.558], [7.438, 3.297, 8.571], [5.48, 3.607, 10.662], [5.612, 6.641, 6.805], [4.752, 7.825, 9.525], [2.286, 8.071, 10.353], [5.364, 5.053, 6.765], [0.603, 4.226, 11.907], [4.13, 4.315, 11.398], [6.166, 9.104, 7.629], [8.04, 3.655, 7.094], [2.936, 3.258, 11.117], [0.088, 5.351, 9.667], [8.856, 8.568, 9.34], [9.86, 1.13, 8.078], [1.523, 0.49, 13.006], [6.494, 9.142, 12.004], [0.697, 2.634, 9.758], [2.357, 2.89, 5.572], [7.934, 9.826, 9.758], [5.76, 7.796, 12.537], [6.804, 4.389, 6.284], [1.345, 2.985, 11.207], [1.598, 4.3, 7.581], [1.037, 1.725, 12.135], [5.981, 8.136, 6.321], [4.193, 7.871, 12.122], [1.528, 5.65, 5.37], [3.648, 1.266, 14.912], [9.491, 1.085, 6.491], [6.208, 4.088, 9.273], [8.904, 10.156, 6.039], [3.611, 9.394, 7.817], [0.962, 7.053, 6.052], [4.584, 4.312, 12.945], [10.338, 8.739, 9.897], [8.311, 7.389, 10.25], [1.376, 0.138, 9.855], [6.832, 5.536, 9.511], [6.735, 10.248, 10.775], [3.694, 7.354, 10.66], [8.875, 8.168, 7.765], [4.966, 9.235, 8.708], [0.256, 5.11, 8.084], [3.679, 5.728, 10.73], [10.246, 5.436, 11.262], [3.306, 9.262, 6.217], [1.178, 9.217, 10.601], [5.368, 10.318, 9.836], [8.444, 2.309, 6.271], [3.067, 6.665, 23.478], [3.42, 0.178, 19.752], [3.063, 1.416, 23.481], [6.694, 9.573, 16.234], [6.565, 9.105, 23.537], [10.129, 5.471, 19.832], [4.812, 1.455, 21.527], [6.588, 5.899, 19.708], [10.066, 5.294, 22.007], [4.815, 2.709, 23.111], [1.316, 7.957, 23.109], [6.493, 4.498, 17.89], [8.314, 7.958, 23.108], [3.048, 2.687, 15.393], [1.194, 1.01, 16.44], [9.702, 0.197, 19.862], [8.314, 1.458, 21.526], [1.315, 2.707, 23.11], [1.421, 6.55, 19.411], [3.066, 9.106, 23.54], [5.242, 1.282, 14.703], [1.317, 4.179, 21.721], [1.311, 1.457, 21.525], [3.065, 3.857, 23.538], [10.064, 6.662, 23.479], [8.312, 6.708, 21.524], [2.842, 7.892, 19.112], [6.741, 1.078, 16.157], [6.563, 6.664, 23.479], [10.065, 3.853, 23.532], [6.536, 0.248, 19.925], [3.067, 10.544, 22.012], [9.859, 9.662, 18.274], [6.565, 1.416, 23.481], [6.565, 5.294, 22.008], [3.717, 5.392, 15.371], [10.369, 7.848, 18.988], [8.544, 6.726, 19.389], [3.017, 4.03, 16.99], [8.315, 9.431, 21.721], [6.565, 10.544, 22.011], [10.066, 9.102, 23.532], [6.566, 3.856, 23.536], [8.154, 1.703, 19.527], [4.813, 6.706, 21.522], [6.646, 5.562, 16.013], [3.039, 0.267, 16.064], [1.223, 2.84, 17.216], [9.512, 2.913, 18.942], [4.815, 4.179, 21.721], [4.815, 7.956, 23.109], [7.96, 0.61, 17.843], [1.336, 7.517, 14.685], [8.315, 2.709, 23.109], [3.46, 9.528, 17.957], [10.206, 4.186, 17.715], [4.815, 9.429, 21.722], [3.05, 5.483, 19.973], [4.802, 1.577, 19.405], [4.608, 6.708, 19.396], [10.067, 10.544, 22.009], [1.319, 9.43, 21.722], [3.065, 5.294, 22.008], [8.314, 4.18, 21.72], [8.081, 8.375, 18.225], [1.371, 10.158, 17.903], [6.532, 2.945, 19.333], [9.396, 3.661, 16.031], [3.796, 2.872, 18.312], [10.065, 1.412, 23.482], [1.314, 6.705, 21.524], [5.142, 0.466, 17.712], [8.418, 5.421, 17.892], [10.281, 7.3, 13.805], [6.332, 2.383, 12.995], [3.062, 0.728, 13.471], [9.323, 10.492, 14.628], [3.572, 8.168, 16.541], [8.225, 4.672, 15.128], [7.509, 7.675, 15.63], [6.597, 9.645, 18.252], [7.932, 1.197, 14.516], [2.831, 7.02, 15.443], [6.977, 4.267, 13.862], [1.497, 5.375, 17.666], [9.916, 10.535, 16.416], [4.67, 5.324, 17.905], [5.251, 8.452, 18.684], [5.423, 5.328, 14.439], [9.084, 6.249, 14.757], [0.632, 0.588, 14.374], [6.464, 2.978, 16.653]]}, "run_times": ["melt and quench of 2 cells with the learned potential PET-MAD, 64 runs (164 atoms): 3,142 to 5,667 s each on 4 vCPUs (AMD EPYC).", "r²SCAN relaxation in VASP, 128 runs (164 atoms): 1,102 to 7,473 s each on 16 vCPUs (AMD EPYC, Intel Xeon).", "HSE06 single point in VASP, 4 runs (164 atoms): 1,458 to 1,995 s each on 16 vCPUs (AMD EPYC, Intel Xeon)."]}